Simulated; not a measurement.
{"formula": "Ag2TeS3", "space_group": "Cc", "property": "point defect", "of": {"defect": "Ag vacancy", "site": ["Ag", "4a", 0.004, 0.2808, 0.455]}, "method": {"name": "HSE06 supercell at one k-point, with the atoms held where r²SCAN left them after a search in PBEsol, and corrected for its size", "program": "VASP 6.6.1, with our DFT code for the band gap and the permittivities, and pydefect 0.10.1 for the correction"}, "notes": ["Charges from +1 to −1 were calculated, in a supercell of 48 atoms whose images lie 11.4 Å apart. There, at one mean-value k-point, away from Γ, VASP relaxed nine defect structures with PBEsol, and then, with r²SCAN, the best at each charge that the defect held. A relaxation stops, often at its first step in the second functional, once it is predicted to gain under 4 meV more in the first or 8 meV in the second, and that gain is counted. One that runs out of steps may have up to 50 meV left. The size correction (after Kumagai and Oba) uses a static permittivity of 10.0 to 14.6 by axis. Of two sites it is on the one that is lowest at a charge of −1, by 0.08 eV in PBEsol. Its other charges were started only there, and on another site its levels may differ.", "Only the nearest neighbours are listed, so longer bonds may be left out.", "The remaining notes are on the crystal's structure and ground state.", "r²SCAN puts Cu's and Ag's filled d levels too high, so such a compound's gap is typically 0.6 to 1.1 eV too narrow, and can close."], "caution": "Some of these results are doubtful; see the notes after them.", "structure": {"cell": {"a": 6.832, "b": 11.562, "c": 7.987, "beta": 115.79}, "sites": [["Ag", "4a", 0, 0.0499, 0], ["Ag", "4a", 0.004, 0.2808, 0.455], ["Te", "4a", 0.0149, 0.3954, 0.9857], ["S", "4a", 0.2308, 0.2287, 0.1007], ["S", "4a", 0.2598, 0.4601, 0.6801], ["S", "4a", 0.281, 0.128, 0.6375]], "relaxed_in": "r²SCAN", "starting_structure": "a measured one from the Crystallography Open Database"}, "values": {"host_band_gap_eV": 2.27, "stable_charges": [1, -1], "further_charges_may_be_stable": true, "transition_levels": [{"charges": "+1/-1", "above_valence_band_eV": 0.16, "below_conduction_band_eV": 2.11}]}, "ground_state": {"method": "r²SCAN", "program": "our DFT code", "energy_above_hull_meV_per_atom": 0, "magnetic_order": "none"}, "notes_on_the_results": {"notes": ["VASP then ran HSE06 on three of the defect's structures and on the perfect cell, with the atoms held. Those are the states that were stable in r²SCAN or might become so, and the hybrid hasn't tested any other charge. The valence-band top is the perfect cell's highest level, moved by r²SCAN's step from its k-point to the true top, and the gap of 2.3 eV is HSE06's by our DFT code. These values leave out spin–orbit coupling, which narrows the ground state's gap by 0.04 eV.", "As the Fermi level rises through the gap, the defect's charge goes from +1 to −1. (+1/−1) lies 0.16 eV above the valence-band top and 2.11 eV below the conduction-band bottom. It takes more than one electron at once, but there the charge 0 lies 0.00 eV higher by a hydrogen-like estimate, so near that a negative U isn't shown.", "Counting from the valence-band top, the study from r²SCAN's energies, in the same gap, has (+1/−1) at 0.29 eV.", "At a charge of −1, its 4 nearest S (at first 2.54 to 2.80 Å away) move about 0.05 Å outwards. At a charge of +1, one S atom nearby moves 1.7 Å, and then has 1 S at 2.00 Å.", "The study in r²SCAN has these doubts, which the hybrid hasn't tested. With the Fermi level at the conduction-band bottom, Te on Ag's site and a distant vacancy of Te together cost 0.9 eV less, so there this vacancy may turn into such a pair."], "on_the_method": {"known_error": "This sort of defect wasn't checked systematically, but donors' levels deeper than 0.1 eV were 0.3 eV from measured ones on average, and anion vacancies' 0.5 eV."}}, "run_times": {"this_property": ["Our DFT code, r²SCAN single point (12 atoms, 36 k-points): 12 s on 4 vCPUs (Intel Xeon).", "Our DFT code, HSE06 single point with band energies (12 atoms, 36 k-points, bands at 3 k-points): 1.9 min on 16 vCPUs (Intel Xeon).", "Our DFT code, r²SCAN single point with band energies (12 atoms, 84 k-points, bands at 4 k-points): 25 s on 4 vCPUs (Intel Xeon).", "Our DFT code, r²SCAN DFPT Γ-point phonons, permittivity and Born charges with their ground state (12 atoms, 63 k-points, further k-points of its own for the field's response): 84 s on 16 vCPUs (AMD EPYC).", "pydefect, finite-size charge corrections, 10 runs: 2 to 3 s each on 4 vCPUs (AMD EPYC), summing to 28 s.", "Its runs, timed or not, include those on the perfect crystal, and the semilocal search for the defect's structures."]}}